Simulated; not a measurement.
{"formula": "Na3CuF7", "space_group": "Cm", "property": "magnetic ground state among collinear orders", "method": {"name": "r²SCAN", "program": "dft", "known_error": "On insulators without a U in our tests, it told rightly whether a magnet has a net moment or is an antiferromagnet in 124 of 135, missed measured ordered moments by 0.4 μB on average, and gave an order to 9 of 22 that really have none. Its competing phases and elements may have used any of our builds. Put on one zero, their energies agreed within 0.13 meV per atom in nine of ten, but about one magnetic run in fifty ended in another state."}, "notes": ["The moments are spins alone, and a site's is that within a sphere whose radius is about 0.4 of its atom's shortest bond.", "A label such as F1 counts that element's sites, in the structure's order."], "caution": "Some of these results are doubtful; see the notes after them.", "structure": {"cell": {"a": 7.11, "b": 7.878, "c": 5.564, "beta": 117.31}, "sites": [["Na", "2a", 0, 0, 0], ["Na", "4b", 0.0006, 0.2872, 0.5286], ["Cu", "2a", 0.5021, 0, 0.0319], ["F", "2a", 0.3441, 0, 0.2273], ["F", "2a", 0.6573, 0, 0.8337], ["F", "2a", 0.9961, 0, 0.5604], ["F", "4b", 0.1717, 0.3275, 0.2646], ["F", "4b", 0.3314, 0.173, 0.7999]], "relaxed_in": "r²SCAN", "starting_structure": "a calculated one from the Alexandria database"}, "values": {"magnetic_order": "antiferromagnetic", "kind_of_order_is_decided_in_this_method": true, "net_moment_μB_per_formula_unit": 0.0, "site_moments_μB": {"Cu": [1.23, -1.23], "F1": [0.12, -0.12], "F2": [0.12, -0.12], "F3": [0.6, -0.6], "F4": [0.22, -0.22], "F5": [0.22, -0.22]}, "list_of_orders": [{"order": "the ground state's order (spins opposed in all of the Cu–Cu pairs at 5.31 Å and none at 5.56 Å)", "energy_meV_per_magnetic_atom": -1.5}, {"order": "spins opposed in half of the Cu–Cu pairs at 5.31 Å and all at 5.56 Å", "energy_meV_per_magnetic_atom": -0.4}, {"order": "parallel spins", "energy_meV_per_magnetic_atom": 0}, {"order": "spins opposed in 3/4 of the Cu–Cu pairs at 5.31 Å and none at 5.56 Å", "energy_meV_per_magnetic_atom": 18.7}]}, "ground_state": {"method": "r²SCAN", "program": "dft", "energy_above_hull_meV_per_atom": 73}, "notes_on_the_results": {"notes": ["By their coarse meshes of k-points, the list's energies can be several meV off.", "Spins are opposed in all of the Cu–Cu pairs at 5.31 Å and in none at 5.56 Å. The spins form alternating (010) layers, 3.9 Å apart.", "This is the lowest state found from 12 collinear starts. The list's distances and energies, per Cu, are from rougher runs with fewer k-points, on the structure relaxed from parallel spins. With the full k-points, and relaxed only where that promised a gain, this state lies 1.5 meV per Cu below parallel spins. Relaxing this order promised next to no gain, so its structure is the one to which the parallel start relaxed. The list leaves out further states, from +38 up.", "Without a U, the gap in r²SCAN of a compound with moments on an open d shell can be several times too narrow."]}}